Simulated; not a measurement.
{"formula": "K3Ti8O17", "space_group": "Cm", "property": "relaxed structure and formation energy", "method": {"name": "r²SCAN+U (U = 1.4 eV on Ti)", "program": "dft", "known_error": "On oxides and halides with a U in our tests, it missed measured formation enthalpies by 0.03 eV per atom and volumes by 1% on average. Its competing phases and elements may have used any of our builds. Put on one zero, their energies agreed within 0.13 meV per atom in nine of ten, but about one magnetic run in fifty ended in another state."}, "notes": ["A learned potential took the relaxation's first steps, and DFT finished it. No distortion of lower symmetry was looked for, except any that an order of spins or orbitals brings, so the crystal may be unstable against one.", "The hull is built from a list of measured and predicted phases of these elements, in the same method. Most of those were relaxed by a learned potential and then loosely by DFT, which in a few left the potential's cell as it was.", "The energies of the metals with a U, and of O₂, F₂ and Cl₂, each have a shift that is fitted to measured formation enthalpies.", "A label such as K1 counts that element's sites, in the structure's order.", "The formation energy is relative to bcc K, Ti's fitted energy and O₂'s fitted energy.", "In our tests on six oxides and oxyhalides of Ti or V with one d electron, the gap in r²SCAN with a U was 0.1 to 0.7 eV too narrow in three, but about 0.8 too wide in the three whose measured gaps are only 0.1 to 0.2 eV.", "r²SCAN+U can choose the wrong magnetic order, or give one to a crystal that really has none.", "A U can give moments to a compound with one d electron that really has none, as it does the metal SrVO₃, and VO₂, whose ions really pair."], "caution": "Some of these results are doubtful; see the notes after them.", "values": {"formation_energy_eV_per_atom": -3.14, "energy_above_hull_meV_per_atom": 0, "band_gap_eV": 0.68, "gap_is_direct": true, "least_direct_gap_eV": 0.68, "density_g_per_cm3": 3.55, "volume_Å3_per_atom": 12.91, "magnetic_order": "ferromagnetic", "kind_of_order_is_decided_in_this_method": false, "net_moment_μB_per_formula_unit": 1.0, "dimensions_of_bonding": 3, "is_polar": true, "nearest_neighbours_Å": {"Ti–O": 1.73, "K–O": 2.65}, "neighbours": {"K1": "11 O at 2.73 to 3.38 Å", "K2": "7 O (4 at 2.65 to 2.67 and 3 at 3.40 to 3.41 Å) [3 more O at 3.56 to 3.57 Å]", "K3": "8 O at 2.73 to 3.07 Å [3 more O at 3.36 to 3.40 Å]", "Ti1 and Ti8": "6 O (1 at 1.73 to 1.75, 4 at 1.97 to 2.05 and 1 at 2.30 Å) [TiO₆ octahedron, uneven bonds, angles 76 to 106°]", "Ti2, Ti3, Ti4, Ti6 and Ti7": "6 O at 1.75 to 2.24 Å [TiO₆ octahedron, uneven bonds, angles 77 to 108°]", "Ti5": "6 O at 1.96 to 2.22 Å [TiO₆ octahedron, uneven bonds, angles 77 to 103°]", "O1": "3 Ti (2 at 1.96 and 1 at 2.01 Å) and 2 K at 3.30 and 3.40 Å", "O2, O3, O4, O14 and O16": "4 Ti at 1.97 to 2.30 Å", "O5 and O13": "2 Ti (1 at 1.73 to 1.75 and 1 at 2.00 to 2.01 Å) (168 to 172° apart) and 2 K at 2.83 to 2.87 Å", "O6": "2 Ti at 1.80 and 2.00 Å (109° apart) and 4 K (2 at 2.93 and 2 at 3.41 Å)", "O7, O11 and O12": "2 Ti at 1.78 to 1.99 Å (109 to 111° apart) and 2 K at 2.65 to 2.84 Å", "O8 and O10": "2 Ti (1 at 1.75 to 1.77 and 1 at 2.03 to 2.15 Å) (102 to 109° apart) and 2 K at 2.73 Å", "O9": "2 Ti at 1.79 and 1.98 Å (179° apart) and 4 K (2 at 2.94 and 2 at 3.07 Å)", "O15": "4 Ti (2 at 1.96, 1 at 2.22 and 1 at 2.24 Å, the nearest two 153° apart)", "O17": "3 Ti (2 at 1.96 and 1 at 2.05 Å) and 1 K at 3.18 Å"}, "shortest_distances_of_other_pairs_Å": {"Ti–Ti": 3.04, "K–Ti": 3.47, "K–K": 3.55}, "lowest_mixture_of_other_formulas": [{"formula": "K2Ti6O13", "space_group": "C2/m", "share_of_atoms": 0.75, "formation_energy_eV_per_atom": -3.176, "structure_is_from": "the Materials Project"}, {"formula": "KTi2O4", "space_group": "Pmmn", "share_of_atoms": 0.25, "formation_energy_eV_per_atom": -3.006, "structure_is_by_analogy": true}], "energy_above_that_mixture_meV_per_atom": -7}, "measured": ["Measured on K3Ti8O17 (C2/m): density 3.57 g/cm³ (single crystal, X-ray density, X-ray diffraction)."], "structure": {"cell": {"a": 15.746, "b": 3.805, "c": 12.107, "beta": 94.95}, "sites": [["K", "2a", 0, 0, 0], ["K", "2a", 0.0484, 0, 0.2918], ["K", "2a", 0.1159, 0, 0.6584], ["Ti", "2a", 0.3153, 0, 0.0049], ["Ti", "2a", 0.3593, 0, 0.2588], ["Ti", "2a", 0.4067, 0, 0.5098], ["Ti", "2a", 0.4491, 0, 0.7643], ["Ti", "2a", 0.6705, 0, 0.9098], ["Ti", "2a", 0.7094, 0, 0.1603], ["Ti", "2a", 0.7547, 0, 0.4143], ["Ti", "2a", 0.8012, 0, 0.6675], ["O", "2a", 0.1973, 0, 0.9275], ["O", "2a", 0.2433, 0, 0.1622], ["O", "2a", 0.2853, 0, 0.4032], ["O", "2a", 0.3303, 0, 0.6486], ["O", "2a", 0.3849, 0, 0.8999], ["O", "2a", 0.4077, 0, 0.1291], ["O", "2a", 0.4503, 0, 0.3699], ["O", "2a", 0.4939, 0, 0.6119], ["O", "2a", 0.5541, 0, 0.8342], ["O", "2a", 0.6177, 0, 0.0677], ["O", "2a", 0.666, 0, 0.3013], ["O", "2a", 0.7093, 0, 0.5443], ["O", "2a", 0.7305, 0, 0.7694], ["O", "2a", 0.7879, 0, 0.0255], ["O", "2a", 0.8319, 0, 0.2696], ["O", "2a", 0.873, 0, 0.5095], ["O", "2a", 0.9205, 0, 0.7494]], "relaxed_in": "r²SCAN+U (U = 1.4 eV on Ti)", "before_relaxation": {"source": "a calculated one from the Materials Project", "space_group": "Cm", "cell": {"a": 15.687, "b": 3.806, "c": 12.093, "beta": 95.25}, "sites": [["K", "2a", 0, 0, 0], ["K", "2a", 0.0483, 0, 0.2971], ["K", "2a", 0.1148, 0, 0.6582], ["Ti", "2a", 0.3153, 0, 0.0049], ["Ti", "2a", 0.3587, 0, 0.2584], ["Ti", "2a", 0.4063, 0, 0.5102], ["Ti", "2a", 0.4471, 0, 0.7638], ["Ti", "2a", 0.669, 0, 0.9053], ["Ti", "2a", 0.7093, 0, 0.1586], ["Ti", "2a", 0.7539, 0, 0.4132], ["Ti", "2a", 0.8007, 0, 0.666], ["O", "2a", 0.1952, 0, 0.9241], ["O", "2a", 0.2426, 0, 0.1603], ["O", "2a", 0.2836, 0, 0.4019], ["O", "2a", 0.3291, 0, 0.6484], ["O", "2a", 0.3855, 0, 0.8996], ["O", "2a", 0.4084, 0, 0.1291], ["O", "2a", 0.4501, 0, 0.3705], ["O", "2a", 0.4951, 0, 0.6108], ["O", "2a", 0.5576, 0, 0.8351], ["O", "2a", 0.6184, 0, 0.0617], ["O", "2a", 0.6648, 0, 0.2986], ["O", "2a", 0.7078, 0, 0.5438], ["O", "2a", 0.7298, 0, 0.7711], ["O", "2a", 0.7866, 0, 0.0227], ["O", "2a", 0.8313, 0, 0.2687], ["O", "2a", 0.8719, 0, 0.51], ["O", "2a", 0.9204, 0, 0.7482]]}}, "notes_on_the_results": {"notes": ["Through its 6 O, each Ti shares edges with 3 to 6 Ti, and corners with 2 to 4 Ti (Ti–O–Ti 149 to 179°). That count leaves out K.", "Another structure of this formula, one from the Materials Project in space group P-1, is level with the crystal, and has nearly the same volume.", "The magnetic order is undecided, since the lowest states are too close to rank with confidence.", "Occupations of the d shells' natural orbitals, out of 1 for each spin, with U = 1.4 eV on Ti: Ti1, majority 0.29, 0.26, 0.22, 0.21, 0.14 and minority 0.29, 0.26, 0.21, 0.20, 0.13; Ti2, 0.30, 0.28, 0.19, 0.18, 0.16 in both spins; Ti3, 0.30, 0.27, 0.20, 0.18, 0.15 in both spins; Ti4, majority 0.31, 0.28, 0.26, 0.19, 0.15 and minority 0.28, 0.26, 0.18, 0.16, 0.15. Other sites are left out.", "The electrons with a U may settle in several states, and this is the lowest that a search found in this cell.", "The band gap is direct, at Γ. Both edges of the gap belong to the majority spin. The valence bands are as high at the zone-boundary point k = (0, 0, 0.5), to within 0.01 eV. The conduction bands are as low at the zone-boundary point k = (1, 0, 0), to within 0.01 eV. Here k is in the reciprocal axes of the conventional cell."]}, "run_times": {"relaxation_and_ground_state": ["The learned potential PET-MAD, first guess at the structure, which DFT may not use (28 atoms): 14 s on 4 vCPUs (Intel Xeon).", "r²SCAN+U single point, 18 runs: from 12 s (28 atoms, 25 k-points, spin-polarised, light settings) to 4.0 min (56 atoms, 75 k-points, spin-polarised) on 16 vCPUs (Intel Xeon), summing to 18 min.", "r²SCAN+U single point (28 atoms, 48 k-points, light settings): 32 s on 4 vCPUs (Intel Xeon).", "r²SCAN+U search for the lowest filling of the orbitals, 2 runs (28 atoms, 10 k-points, spin-polarised, light settings): 72 to 78 s each on 4 vCPUs (Intel Xeon).", "r²SCAN+U relaxation, 3 runs (28 atoms): from 16 s (120 k-points, 2 steps) to 2.6 min (120 k-points, spin-polarised, 12 steps) on 16 vCPUs, summing to 3.3 min.", "r²SCAN+U single point with band energies, 2 runs (28 atoms, 120 k-points, spin-polarised): 81 s (bands at 38 k-points) and 2.5 min (bands at 148 k-points) on 16 vCPUs (Intel Xeon).", "Together these used 6.9 vCPU-hours."]}}